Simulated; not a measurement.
{"formula": "La2IrBr", "space_group": "R-3m", "property": "Bader charges", "method": {"name": "r²SCAN+rVV10, with Bader's analysis of the density", "program": "our DFT code", "known_error": "In our tests on over 100 crystals, our DFT code's and VASP's mean charges of an element differed by 0.01 e in the median, and by about 0.3 e at most, in perchlorates, where our DFT code's match a calculation with all the electrons."}, "notes": ["A Bader charge is not an oxidation state: in a salt it's usually smaller, and in an alloy it also counts how the atoms share the space.", "Our own script averages the atoms' charges, and gives any maximum of the density on a bond between two like atoms of a non-metal or metalloid to those atoms.", "Electrons between the atoms, as in an electride, count as an atom's unless the density has a maximum there.", "The values leave out spin–orbit coupling."], "values": {"mean_charges_e": {"La": 1.44, "Ir": -2.03, "Br": -0.85}, "mean_basin_volumes_Å3": {"La": 24.1, "Ir": 33.2, "Br": 36.2}}, "structure": {"cell": {"a": 4.172, "c": 23.392}, "sites": [["La", "6c", 0, 0, 0.2674], ["Ir", "3a", 0, 0, 0], ["Br", "3b", 0, 0, 0.5]], "relaxed_in": "r²SCAN+rVV10", "starting_structure": "a calculated one from the Alexandria database"}, "ground_state": {"method": "r²SCAN+rVV10", "program": "our DFT code", "energy_above_hull_meV_per_atom": 0, "magnetic_order": "none"}, "run_times": {"this_property": ["Our DFT code, r²SCAN+rVV10 single point with Bader charges (4 atoms, 2,048 k-points): 23 s on 4 vCPUs (Intel Xeon)."]}}